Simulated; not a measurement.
{"formula": "CaLaCuAg", "space_group": "F-43m", "property": "orbital make-up of the electronic states", "method": {"name": "r²SCAN, with Löwdin's projections of the states", "program": "our DFT code", "known_error": "In our tests on 61 crystals, our DFT code and VASP agreed within 0.05 eV on a centre and 1 point on a share nine times in ten, but another choice of orbitals often changes a share by 10 to 60% of itself, and typically moves a centre by 0.1 eV, or by 0.3 for an early metal's d and 0.7 for a metal's p."}, "notes": ["Our DFT code projects the states on free atoms' orbitals, made orthogonal by Löwdin's method, and our own script averages over energy, so counts and shares are approximate.", "A shell's centre is the mean energy of the middle 80% of its filled states, over all its element's atoms, and its marks are the means around their 10% and 90% points. Its count includes its share of the bonds, so a formally empty shell has one too.", "Energies are from the Fermi level, and states are counted down to −12 eV, or −17 for La 5d. A shell may have gaps between its marks, so its centre is a mean and needn't be a level. Weight in a distant band can pull a mark far out, and the centre too.", "Densities of states are of both spins, and are converged to about 5%, except beside narrow peaks and in dips. Those at the Fermi level are averaged over about 0.1 eV, so beside a steep edge they take in its tail.", "The rest of the states lies in shells that aren't named, such as most elements' outer s, or in no orbital, as between the atoms. Most metals' empty p shells aren't projected on, so their neighbours' counts and shares take in part of that weight.", "The empty d shell of Ca is projected on for the shares, and not for the counts.", "The d shells of Ca and La are wide enough to take in part of the neighbours' states, so their weight in the filled states and at the Fermi level can be too high.", "The f shell of La is empty in the free atom, so its count is mixed in from other states, and its weight in the filled states and at the Fermi level depends much on the projection."], "values": {"filled_shells": {"La 5d": {"electrons_per_atom": 2.8, "centre_eV": -1.63, "lower_mark_eV": -4.3, "upper_mark_eV": -0.2}, "La 4f": {"electrons_per_atom": 0.1, "centre_eV": -1.73, "lower_mark_eV": -5.0, "upper_mark_eV": -0.1}, "Cu 3d": {"electrons_per_atom": 9.8, "centre_eV": -2.83, "lower_mark_eV": -3.1, "upper_mark_eV": -2.5}, "Ag 4d": {"electrons_per_atom": 9.8, "centre_eV": -5.21, "lower_mark_eV": -5.3, "upper_mark_eV": -5.1}}, "states_at_the_fermi_level_per_eV_per_atom": 0.74, "mean_states_per_eV_per_atom_in_ranges_from_the_fermi_level": {"−1.5 to 0 eV": 0.48, "−0.3 to 0 eV": 0.57, "0 to 0.3 eV": 0.85, "0 to 1.5 eV": 0.85}, "shares_at_the_fermi_level_percent": {"La 5d": 42, "Ca 3d": 16, "La 4f": 5, "Cu 3d": 3, "Ag 4d": 2, "the rest": 33}, "states_at_the_fermi_level_per_eV_per_atom_of_its_element": {"Ca 3d": 0.47, "La 5d": 1.25, "La 4f": 0.15, "Cu 3d": 0.086, "Ag 4d": 0.05}}, "structure": {"cell": {"a": 7.346}, "sites": [["Ca", "4a", 0, 0, 0], ["La", "4b", 0.5, 0.5, 0.5], ["Cu", "4c", 0.25, 0.25, 0.25], ["Ag", "4d", 0.75, 0.75, 0.75]], "relaxed_in": "r²SCAN", "starting_structure": "a calculated one from the Alexandria database"}, "ground_state": {"method": "r²SCAN", "program": "our DFT code", "energy_above_hull_meV_per_atom": 52, "magnetic_order": "none"}, "notes_on_the_results": {"notes": ["Within 1.5 eV of the Fermi level the density of states, per eV and atom and averaged over about 0.1 eV, is highest (1.45) at +1.25 eV. Within 1.5 eV of the Fermi level it is lowest (0.14) at the lower end of that range."]}, "run_times": {"this_property": ["Our DFT code, r²SCAN single point with density of states, 2 runs (4 atoms, 9×9×9 k-mesh, 16×16×16 k-mesh for the density of states): 40 s each on 4 vCPUs (Intel Xeon).", "Of these, the runs added for the analysis of the shells (methods run: r²SCAN) used 2.7 vCPU-minutes.", "Of these, the runs added for the analysis of the Fermi level (methods run: r²SCAN) used 2.7 vCPU-minutes.", "A calculation may also rest on runs that weren't added for it."]}}